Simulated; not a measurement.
{"what": "Modifying a surface, as before an etch: added I, on bare Cu(110)", "coverage": "4 I atoms in the cell, which is 5.6 per nm², or 1/2 for each (1×1) cell of the unreconstructed face", "series": "The coverage changes, through 1, 2, 4, 6 and 8 in the cell.", "method": "Plane-wave PAW DFT in our DFT code, with a smooth cutoff centred on 570 eV, a Γ-centred 3×5 mesh, a dipole correction, and Gaussian smearing of 0.2 eV, extrapolated to zero. Slabs and gases were relaxed in r²SCAN+rVV10. RPBE and rev-vdW-DF2 are single points on the r²SCAN+rVV10 structures and lattice, and of those only rev-vdW-DF2 has dispersion. The cell keeps the untreated lattice, so a modified layer can be strained. Energies have no zero-point, thermal or spin–orbit terms, and none is a barrier. Each slab's energy had a search for lower electronic states, spin-polarised ones included. Each gas is the lowest of a few shapes, in each functional's own lowest spin, which needn't be the measured ground state.", "starting_surface": "Cu₆₄, over 71.7 Å². The slab was cut from the bulk crystal, with 8 atomic layers. The lowest 3 are held at the bulk's places.", "search": "Basin hopping with short anneals, on the learned potentials PET-MAD-XS and PET-MAD-S (1.6), which have no spin, tried 9,598 structures, with the added atoms on the surface, in its bonds and beneath it. The lowest structures at a lower coverage (repeated at other sites) and with other added elements were also tried here, first on a learned potential. The surface's own atoms could move, but none was added or lost. A structure didn't count if a molecule had come off, if two like added atoms had bonded, if one lay among the held atoms, or if it stood over 6 Å above the starting top. DFT calculated 16 of them and relaxed 2, with PET-MAD-S choosing the optimiser's steps. DFT ranked them without spin, apart from the few that had a search for lower states, and then tried 11 of the others again with spin. The lowest in this cell needn't be the real surface's form, nor one that it can reach.", "known_errors": "This kind's check against measurements passed for structures, and missed for energies and levels. In r²SCAN+rVV10, 25 bond lengths of adatoms on metals, Si and Ge were off by a mean 1.3% (0.03 Å), and the commonest site was right in all 30 layers, though for I on Ni(100) the lowest structure was a rebuilt one, and not the measured overlayer. It overbound H, O, Cl and I on metals by a mean 12% of the bond to the free atom (0.41 eV in 14 cases, against a mark of 8%), and by 28% in the four with a halogen. On those 14, rev-vdW-DF2 erred by 12% and RPBE by 5%. They take the lowest calculated coverage, which can be below the measured one. In r²SCAN+rVV10, eight changes of a work function, ionisation energy or electron affinity were off by a mean 38% (0.51 eV, against a mark of 25%), and 11 of 12 measured signs were right. The largest error was 87% (2.6 eV), for O on diamond, where the search found a rebuilt layer that the real surface needn't have. Against nine measured enthalpies of reactions among main-group gases, the bare electronic energies were off by a mean 2% (0.16 eV) in r²SCAN+rVV10, 8% in RPBE, 5% in rev-vdW-DF2 and 2% in HSE06. Against four of tungsten's fluorides, which also lack spin–orbit coupling, r²SCAN+rVV10 overbound by a mean 7% (0.9 eV). Removal energies haven't been checked against measurements, and aren't etch rates. They can jump by several eV between coverages, with how well the hole heals. Of about 1,600 whose remaining atoms another calculation also reached, a fifth were over 10% lower with the rest in its lowest known form. RPBE's removal energies can be far below the others'. In one test each on Si, TiN and HfO₂, relaxing the slabs in RPBE at its own volume raised them by 1, 5 and 19% (up to 0.65 eV), which closed under a fifth of that difference. A second search, twice as hard and from another seed, ended over 0.05 eV a cell above or below the first in 3 of 78 plain overlayers, and in 33 of 76 rebuilt layers. Those 33 differed by a median 3% of the mean reaction energy (0.04 eV), and four by over 10%. On the same structures and one k-point, VASP differed from our DFT code by a mean 0.7% in both 173 reaction energies (0.01 eV) and 100 removal energies (0.03 eV).", "lowest_structure_in_r²SCAN+rVV10": "The added atoms lie on the surface, and break none of its back bonds.", "reaction_energies_eV (negative is downhill)": [{"reaction": "1/2 I₂(g) → I(surface)", "mean_from_the_starting_surface": {"r²SCAN+rVV10": -2.27, "RPBE": -1.33, "rev-vdW-DF2": -1.92}, "methods_on_its_sign": "they agree", "mean_from_2_to_4_in_the_cell": {"r²SCAN+rVV10": -2.23, "RPBE": -1.22, "rev-vdW-DF2": -1.88}}, {"reaction": "I(g) → I(surface)", "mean_from_the_starting_surface": {"r²SCAN+rVV10": -3.32, "RPBE": -2.32, "rev-vdW-DF2": -3.04}, "methods_on_its_sign": "they agree"}, {"reaction": "HI(g) → I(surface) + 1/2 H₂(g)", "mean_from_the_starting_surface": {"r²SCAN+rVV10": -2.22, "RPBE": -1.29, "rev-vdW-DF2": -1.91}, "methods_on_its_sign": "they agree"}], "taking_off_an_atom": {"about": "The energy to take one atom of the surface into the gas, alone or with ligands from within 5 Å. PET-MAD-S ranked up to 12 unlike atoms that have enough within that reach, mostly with only their own and the nearest others, and DFT relaxed what the easiest of those left behind. That had no further search, so each value is an upper bound on its reaction's energy in this cell. A lone atom was taken from a modified site. Bonds and moves are net changes, since a like atom can drop into the hole. Only these products were tried.", "from_this_surface": [{"leaves_as": "Cu(g)", "its_unpaired_electrons_in_r²SCAN+rVV10": 1, "energy_eV": {"r²SCAN+rVV10": 4.28, "RPBE": 2.98, "rev-vdW-DF2": 3.68}, "methods_on_the_sign": "they agree", "bonds_cut": {"Cu–Cu": 7, "Cu–I": 2}, "atoms_tried": 2, "largest_move_of_the_rest_Å": 0.15}, {"leaves_as": "CuI(g)", "its_unpaired_electrons_in_r²SCAN+rVV10": 0, "energy_eV": {"r²SCAN+rVV10": 4.49, "RPBE": 2.47, "rev-vdW-DF2": 3.77}, "methods_on_the_sign": "they agree", "bonds_cut": {"Cu–Cu": 7, "Cu–I": 5}, "its_ligands": "It had 1 of its 1 ligand already.", "atoms_tried": 4, "largest_move_of_the_rest_Å": 0.45}, {"leaves_as": "CuI₂(g)", "its_unpaired_electrons_in_r²SCAN+rVV10": 1, "energy_eV": {"r²SCAN+rVV10": 5.46, "RPBE": 2.82, "rev-vdW-DF2": 4.63}, "methods_on_the_sign": "they agree", "bonds_cut": {"Cu–Cu": 7, "Cu–I": 8}, "its_ligands": "It had 2 of its 2 ligands already.", "atoms_tried": 3, "largest_move_of_the_rest_Å": 0.3, "with_the_rest_in_its_lowest_known_form": {"about": "Another calculation reached a lower structure of the remaining atoms, by taking Cu off the surface with added I (2 in the cell). Getting there from this one may take several hops, which weren't calculated.", "energy_eV": {"r²SCAN+rVV10": 5.33, "RPBE": 2.65, "rev-vdW-DF2": 4.49}}}], "from_the_starting_surface": [{"leaves_as": "Cu(g)", "its_unpaired_electrons_in_r²SCAN+rVV10": 1, "energy_eV": {"r²SCAN+rVV10": 4.51, "RPBE": 3.31, "rev-vdW-DF2": 3.91}, "methods_on_the_sign": "they agree", "bonds_cut": {"Cu–Cu": 7}, "atoms_tried": 3, "largest_move_of_the_rest_Å": 0.06}]}, "the_modified_layer": {"about": "All in r²SCAN+rVV10, as means over each group. For the surface's own atoms, two numbers are the values before and after the modification. Bonds are judged by distance. A back bond joins two of the starting surface's atoms, other than H and terminal groups, and counts as broken once it's 25% longer or another atom has gone into it. ICOHP (more negative for a stronger covalent bond, and not a bond energy) and the bond order ICOBI come from our DFT code's own, still provisional projection, and compare only between bonds of the same elements. Bader's charges are left out where their basins are in doubt. Löwdin's depend on the projection, and show only trends.", "added_atoms": [{"atoms": "4 I, bonded to 5 Cu", "height_over_those_Å": 2.02, "Bader_charge_e": -0.34, "Löwdin_charge_e": -0.34, "I–Cu": {"length_Å": 2.851, "range_Å": [2.8, 3.02], "ICOHP_eV": -0.7, "ICOBI": 0.12}}], "lowest_and_highest_added_atom_over_the_starting_top_Å": [1.82, 1.82], "mean_distance_to_the_nearest_like_added_atom_Å": {"I": 4.36}, "the_surface's_atoms": [{"atoms": "4 Cu, bonded to 1 I of the added atoms", "rise_Å": -0.06, "Bader_charge_e": [-0.01, 0.04], "change_of_Löwdin_charge_e": 0.04, "back_bonds_an_atom": {"before": 11.0, "kept": 11.0}, "kept_back_bonds": {"to": "Cu", "length_Å": [2.509, 2.511], "ICOHP_eV": [-0.84, -0.83], "ICOBI": [0.113, 0.111]}}, {"atoms": "8 Cu, bonded to 2 I of the added atoms", "rise_Å": 0.05, "Bader_charge_e": [0.0, 0.14], "change_of_Löwdin_charge_e": 0.17, "back_bonds_an_atom": {"before": 7.0, "kept": 7.0}, "kept_back_bonds": {"to": "Cu", "length_Å": [2.474, 2.513], "ICOHP_eV": [-0.93, -0.85], "ICOBI": [0.142, 0.127]}}], "broken_back_bonds_in_the_cell": 0}, "levels_eV": {"work_function_before_and_after": {"r²SCAN+rVV10": [4.54, 4.44], "RPBE": [4.3, 4.21], "rev-vdW-DF2": [4.73, 4.53]}, "its_change": {"r²SCAN+rVV10": -0.11, "RPBE": -0.09, "rev-vdW-DF2": -0.19}}, "other_structures": {"others_that_r²SCAN+rVV10_relaxed_to_within_0.01_to_0.2_eV_a_cell": 0, "some_with_other_sites_or_bonds (which needn't be the next lowest)": [{"r²SCAN+rVV10_energy_above_this_one_eV_a_cell": 0.81, "added_atoms": "2 I bonded to 3 Cu; 2 I bonded to 4 Cu. Broken bonds of the surface's own: 6. New ones: 4."}]}, "structure": {"about": "Relaxed in r²SCAN+rVV10, in Cartesian Å, and without its 32 deepest atoms.", "cell": [[10.07, 0.0, 0.0], [0.0, 7.121, 0.0], [0.0, 0.0, 28.0]], "added": ["I 3.78 5.34 12.55", "I 8.82 5.34 12.55", "I 1.26 1.78 12.55", "I 6.30 1.78 12.55"], "others": ["Cu 10.07 7.12 10.77", "Cu 2.52 3.56 10.77", "Cu 7.55 3.56 10.77", "Cu 5.03 7.12 10.77", "Cu 10.07 3.56 10.77", "Cu 2.52 7.12 10.77", "Cu 7.55 7.12 10.77", "Cu 5.03 3.56 10.77", "Cu 6.29 1.78 9.53", "Cu 1.26 1.78 9.53", "Cu 8.81 5.34 9.53", "Cu 3.77 5.34 9.53", "Cu 3.77 1.78 9.50", "Cu 8.81 1.78 9.50", "Cu 1.26 5.34 9.50", "Cu 6.29 5.34 9.50", "Cu 7.55 3.56 8.29", "Cu 10.07 7.12 8.29", "Cu 2.52 3.56 8.29", "Cu 5.03 0.00 8.29", "Cu 7.55 0.00 8.29", "Cu 10.07 3.56 8.29", "Cu 2.52 0.00 8.29", "Cu 5.03 3.56 8.29", "Cu 6.29 1.78 7.03", "Cu 1.26 1.78 7.03", "Cu 8.81 5.34 7.03", "Cu 3.78 5.34 7.03", "Cu 3.78 1.78 7.00", "Cu 1.26 5.34 7.00", "Cu 6.29 5.34 7.00", "Cu 8.81 1.78 7.00"]}, "run_times": ["r²SCAN+rVV10 relaxation of the starting surface in our DFT code, with other functionals' single points (64 atoms): 1,625 s on 16 vCPUs (AMD EPYC).", "r²SCAN+rVV10 relaxations of a gas in our DFT code, with other functionals' single points, 7 runs (1 to 3 atoms): 29 to 1,173 s each on 8 vCPUs (AMD EPYC).", "relaxations with the treatment undone, on the learned potential PET-MAD-S (1.6): 21 s on 32 vCPUs (AMD EPYC 9755).", "r²SCAN+rVV10 relaxations of the surfaces that products leave behind, in our DFT code, with other functionals' single points, 2 runs (63 to 66 atoms): 877 to 4,710 s each on 32 vCPUs (AMD EPYC, AMD EPYC 9755).", "basin hopping on the learned potentials PET-MAD-XS and PET-MAD-S (1.6), 2 runs (68 atoms): 477 to 506 s each on 16 vCPUs (AMD EPYC, Intel Xeon).", "r²SCAN+rVV10 relaxations of a coverage's candidates in our DFT code, with other functionals' single points, 2 runs (68 atoms): 1,705 to 4,449 s each on 32 vCPUs (AMD EPYC, Intel Xeon).", "relaxations with a learned potential, and not DFT, 2 runs (68 atoms): 1 s each on one shared H100."]}